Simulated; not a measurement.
{"formula": "SrRhAgGe", "space_group": "P4/nmm", "property": "orbital make-up of the electronic states", "method": {"name": "r²SCAN, with Löwdin's projections of the states", "program": "our DFT code", "known_error": "In our tests on 61 crystals, our DFT code and VASP agreed within 0.05 eV on a centre and 1 point on a share nine times in ten, but another choice of orbitals often changes a share by 10 to 60% of itself, and typically moves a centre by 0.1 eV, or by 0.3 for an early metal's d and 0.7 for a metal's p."}, "notes": ["Our DFT code projects the states on free atoms' orbitals, made orthogonal by Löwdin's method, and our own script averages over energy, so counts and shares are approximate.", "A shell's centre is the mean energy of the middle 80% of its filled states, over all its element's atoms, and its marks are the means around their 10% and 90% points. Its count includes its share of the bonds, so a formally empty shell has one too.", "Energies are from the Fermi level, and states are counted down to −12 eV, or −17 for Ge 4s and Ge 4p. A shell may have gaps between its marks, so its centre is a mean and needn't be a level. Weight in a distant band can pull a mark far out, and the centre too.", "Densities of states are of both spins, and are converged to about 5%, except beside narrow peaks and in dips. Those at the Fermi level are averaged over about 0.1 eV, so beside a steep edge they take in its tail.", "The rest of the states lies in shells that aren't named, such as most elements' outer s, or in no orbital, as between the atoms. Most metals' empty p shells aren't projected on, so their neighbours' counts and shares take in part of that weight.", "The empty d shell of Sr is projected on for the shares, and not for the counts.", "The d shell of Sr is wide enough to take in part of the neighbours' states, so its weight at the Fermi level can be too high."], "values": {"filled_shells": {"Rh 4d": {"electrons_per_atom": 8.4, "centre_eV": -3.0, "lower_mark_eV": -5.0, "upper_mark_eV": -1.4}, "Ag 4d": {"electrons_per_atom": 9.9, "centre_eV": -4.84, "lower_mark_eV": -5.6, "upper_mark_eV": -4.1}, "Ge 4s": {"electrons_per_atom": 1.5, "centre_eV": -8.99, "lower_mark_eV": -10.0, "upper_mark_eV": -3.7}, "Ge 4p": {"electrons_per_atom": 3.1, "centre_eV": -3.16, "lower_mark_eV": -5.0, "upper_mark_eV": -0.9}}, "states_at_the_fermi_level_per_eV_per_atom": 0.44, "mean_states_per_eV_per_atom_in_ranges_from_the_fermi_level": {"−1.5 to 0 eV": 0.39, "−0.3 to 0 eV": 0.34, "0 to 0.3 eV": 0.49, "0 to 1.5 eV": 0.54}, "shares_at_the_fermi_level_percent": {"Sr 4d": 32, "Ge 4p": 18, "Rh 4d": 18, "Ge 4s": 2, "Ag 4d": 2, "the rest": 27}, "states_at_the_fermi_level_per_eV_per_atom_of_its_element": {"Sr 4d": 0.56, "Rh 4d": 0.31, "Ag 4d": 0.031, "Ge 4s": 0.04, "Ge 4p": 0.32}}, "structure": {"origin_choice": 2, "cell": {"a": 4.09, "c": 10.932}, "sites": [["Sr", "2c", 0.25, 0.25, 0.2552], ["Rh", "2a", 0.75, 0.25, 0], ["Ag", "2b", 0.75, 0.25, 0.5], ["Ge", "2c", 0.25, 0.25, 0.8791]], "relaxed_in": "r²SCAN", "starting_structure": "a calculated one from the Alexandria database"}, "ground_state": {"method": "r²SCAN", "program": "our DFT code", "energy_above_hull_meV_per_atom": 94, "magnetic_order": "none"}, "notes_on_the_results": {"notes": ["Within 1.5 eV of the Fermi level the density of states, per eV and atom and averaged over about 0.1 eV, is highest (0.86) at the lower end of that range. Within 1.5 eV of the Fermi level it is lowest (0.20) at −0.55 eV."]}, "run_times": {"this_property": ["Our DFT code, r²SCAN single point with density of states, 2 runs (8 atoms, 324 k-points, 1,536-point k-mesh for the density of states): 10 to 23 s each on 16 vCPUs.", "Of these, the runs added for the analysis of the shells (methods run: r²SCAN) used 2.7 vCPU-minutes.", "Of these, the runs added for the analysis of the Fermi level (methods run: r²SCAN) used 6.1 vCPU-minutes.", "A calculation may also rest on runs that weren't added for it."]}}